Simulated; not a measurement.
{"formula": "SrDyAl3O7", "space_group": "Cmm2", "property": "relaxed structure and formation energy", "method": {"name": "r²SCAN", "program": "our DFT code", "known_error": "On compounds of trivalent lanthanides with 4f in the core in our tests, it missed measured volumes by 1.5% and five formation enthalpies by 0.1 eV per atom on average. Its competing phases and elements may have used any of our builds. Put on one zero, their energies agreed within 0.13 meV per atom in nine of ten, but about one magnetic run in fifty ended in another state."}, "notes": ["A learned potential took the relaxation's first steps, and DFT finished it. No distortion of lower symmetry was looked for, except any that an order of spins or orbitals brings, so the crystal may be unstable against one.", "The hull is built from a list of measured and predicted phases of these elements, in the same method. Most of those were relaxed by a learned potential and then loosely by DFT, which in a few left the potential's cell as it was.", "A label such as Al1 counts that element's sites, in the structure's order.", "Our list of phases has no other structure of this formula, so none was compared.", "Dy is calculated as trivalent, with its 4f electrons held in the core, so their moment and levels are left out. Its PAW file is pslibrary's, regenerated with an added f projector that was set by agreement with VASP.", "Holding 4f in the core leaves false steps in formation energy from one lanthanide to the next. In our tests against measurement, and relative to La₂O₃, the sesquioxides in plain r²SCAN are bound too weakly by 0.4 eV for each Pr, 0.25 for Nd and 0.1 for Sm, and too strongly by up to 0.1 for Tb to Er and 0.2 for Tm. Gd's and Lu's, with 4f in the valence, are 0.15 and 0.2 too weak on that scale. The steps are smaller in alloys. The energy above the hull mostly cancels these steps. A frozen 4f shell overstates the lanthanides' contraction. In our r²SCAN tests against measured cells, insulators' volumes were typically 2% too large with Pr or Nd and 1 to 2% too small with Dy to Tm, against 0.5% too large with Y, La or Lu.", "The gap in r²SCAN is usually too narrow, but the 4f levels that are left out, above all Pr's and Tb's, can really lie inside a wide gap, and make the real one narrower still."], "structure": {"cell": {"a": 10.895, "b": 11.104, "c": 5.114}, "sites": [["Sr", "4e", 0, 0.161, 0], ["Dy", "4d", 0.3408, 0, 0.0276], ["Al", "4c", 0.25, 0.25, 0.5], ["Al", "4d", 0.15, 0, 0.47], ["Al", "4e", 0, 0.3602, 0.55], ["O", "2a", 0, 0, 0.3582], ["O", "2b", 0, 0.5, 0.7135], ["O", "4d", 0.1629, 0, 0.8055], ["O", "4e", 0, 0.3747, 0.2107], ["O", "8f", 0.1257, 0.2898, 0.6958], ["O", "8f", 0.2208, 0.1219, 0.3031]], "relaxed_in": "r²SCAN", "before_relaxation": {"source": "a guess, made by putting other elements into another crystal's structure, and relaxing or resizing it with learned potentials", "space_group": "Cmm2", "cell": {"a": 10.906, "b": 11.072, "c": 5.129}, "sites": [["Sr", "4e", 0, 0.1615, 0], ["Dy", "4d", 0.3406, 0, 0.0292], ["Al", "4c", 0.25, 0.25, 0.5012], ["Al", "4d", 0.1501, 0, 0.4705], ["Al", "4e", 0, 0.3601, 0.5505], ["O", "2a", 0, 0, 0.3596], ["O", "2b", 0, 0.5, 0.7167], ["O", "4d", 0.1644, 0, 0.8052], ["O", "4e", 0, 0.3742, 0.2117], ["O", "8f", 0.1255, 0.289, 0.6961], ["O", "8f", 0.2211, 0.1219, 0.3023]]}}, "values": {"formation_energy_eV_per_atom": -3.445, "energy_above_hull_meV_per_atom": 23, "band_gap_eV": 4.91, "gap_is_direct": false, "least_direct_gap_eV": 5.13, "density_g_per_cm3": 4.76, "volume_Å3_per_atom": 12.89, "magnetic_order_without_4f_moments": "none", "dimensions_of_bonding": 3, "is_polar": true, "nearest_neighbours_Å": {"Al–O": 1.72, "Dy–O": 2.25, "Sr–O": 2.52}, "neighbours": {"Sr": "8 O at 2.52 to 2.89 Å", "Dy": "8 O (6 at 2.25 to 2.41 and 2 at 2.91 Å)", "Al1, Al2 and Al3": "4 O at 1.72 to 1.78 Å [AlO₄ tetrahedron, angles 99 to 118°]", "O1": "2 Al at 1.73 Å (141° apart) and 2 Sr at 2.56 Å", "O2": "2 Al at 1.76 Å (123° apart) and 2 Dy at 2.36 Å", "O3": "1 Al at 1.72 Å, 1 Dy at 2.25 Å and 2 Sr at 2.71 Å", "O4": "1 Al at 1.74 Å, 2 Dy at 2.41 Å and 1 Sr at 2.61 Å", "O5": "2 Al at 1.74 Å (119° apart), 1 Sr at 2.52 Å and 1 Dy at 2.91 Å", "O6": "2 Al at 1.77 and 1.78 Å (115° apart), 1 Dy at 2.35 Å and 1 Sr at 2.89 Å"}, "shortest_distances_of_other_pairs_Å": {"Al–Al": 2.99, "Dy–Al": 3.07, "Sr–Al": 3.19, "Dy–Dy": 3.47, "Sr–Sr": 3.58}, "lowest_mixture_of_other_formulas": [{"formula": "SrAl2O4", "space_group": "P2_1", "share_of_atoms": 0.583, "formation_energy_eV_per_atom": -3.323, "structure_is_from": "the Materials Project"}, {"formula": "DyAlO3", "space_group": "Pnma", "share_of_atoms": 0.417, "formation_energy_eV_per_atom": -3.671, "structure_is_from": "the Materials Project"}], "energy_above_that_mixture_meV_per_atom": 23}, "notes_on_the_results": {"notes": ["Through its 8 O, Sr shares a face with 1 Sr, edges with 4 Dy and 3 Al, and corners with 7 Al. Through its 8 O, Dy shares a face with 1 Dy, edges with 4 Sr and 3 Al, and corners with 7 Al. Through its 4 O, Al1 shares corners with 4 Sr, 4 Dy and 4 Al (Al–O–Al 115 to 119°). Through its 4 O, Al2 shares edges with 2 Sr and 1 Dy, and corners with 2 Sr, 1 Dy and 3 Al (Al–O–Al 115 to 141°). Through its 4 O, Al3 shares edges with 1 Sr and 2 Dy, and corners with 1 Sr, 2 Dy and 3 Al (Al–O–Al 119 to 123°).", "The formation energy is relative to fcc Sr (ferromagnetic in r²SCAN, unlike the real metal; the moments lower that metal by about 8 meV per Sr atom), hcp Dy (taken without spin, though weak 5d moments would lower that metal by about 20 meV per atom in r²SCAN with 4f frozen), fcc Al and O₂ molecules.", "The relaxed crystal is itself among the listed phases, one built by analogy with a form of SrSmAl₃O₇.", "No moments survive from a start with parallel spins.", "The band gap is indirect, from a point near k = (0.43, 0, 0.5) to Γ. The least direct gap lies at Γ. Here k is in the reciprocal axes of the conventional cell."]}, "run_times": {"relaxation_and_ground_state": ["The learned potential PET-OMat, first guess at the structure, which DFT may not use (24 atoms): 9 s on 4 vCPUs (Intel Xeon).", "Our DFT code, r²SCAN single point, 2 runs (24 atoms): 19 s (32 k-points, spin-polarised) and 20 s (128 k-points) on 4 vCPUs (AMD EPYC).", "Our DFT code, r²SCAN relaxation (24 atoms, 32 k-points, 5 steps): 7 s on 16 vCPUs (AMD EPYC).", "Our DFT code, r²SCAN single point with band energies, 2 runs (24 atoms, 32 k-points): 6 s (bands at 28 k-points) and 8 s (bands at 54 k-points) on 16 vCPUs (AMD EPYC).", "Together these used 8.8 vCPU-minutes."]}}